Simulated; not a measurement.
{"formula": "GdYH2Br4", "space_group": "P-6m2", "property": "Mössbauer parameters", "of": {"nucleus": "155Gd"}, "method": {"name": "r²SCAN+rVV10", "program": "dft", "known_error": "In our tests its isomer shifts missed 17 measured ones by 0.02 mm/s on average, of a range of 0.7."}, "notes": ["The parameters are for atoms at rest. Velocities are for the γ ray of 86.5 keV. The coupling is eQVzz, for the ground level's tabulated quadrupole moment Q of +1270 mb (Stone, IAEA, INDC(NDS)-0833, 2021).", "The isomer shift is against a source in SmPd₃, from the density at the nucleus by a straight line that is fitted to the measured shifts of 17 sites. Thirteen of those sites are in closely related silicides, and none is in an oxide. In our tests on three metals, Vzz was 0.4 to 1.6 times the measured one.", "Spin–orbit coupling is left out, which can move the gradients at and beside Gd. In our tests it moved some heavy elements' by next to nothing, and Bi's in Bi₂Se₃ by over half.", "The gradients are those of the magnetic state, whose order, uneven filling of the orbitals or slight distortion can give a site a gradient or an asymmetry that the structure's symmetry forbids.", "The remaining notes are on the crystal's structure and ground state.", "The gap of a halide in r²SCAN+rVV10 is typically 25 to 35% too narrow, by our tests.", "r²SCAN+rVV10 can choose the wrong magnetic order, or give one to a crystal that really has none."], "values": {"sites": {"Gd": {"isomer_shift_mm_per_s": 0.6, "quadrupole_coupling_mm_per_s": 4.15, "Vzz_1e21_V_per_m2": 9.44, "asymmetry": 0.0, "Vzz_axis": "along c"}}}, "structure": {"cell": {"a": 3.839, "c": 13.985}, "sites": [["Gd", "1a", 0, 0, 0], ["Y", "1b", 0, 0, 0.5], ["H", "1c", "1/3", "2/3", 0], ["H", "1f", "2/3", "1/3", 0.5], ["Br", "2h", "1/3", "2/3", 0.364], ["Br", "2i", "2/3", "1/3", 0.1378]], "relaxed_in": "r²SCAN+rVV10", "starting_structure": "a calculated one from the Open Quantum Materials Database"}, "ground_state": {"method": "r²SCAN+rVV10", "program": "dft", "energy_above_hull_meV_per_atom": 0, "magnetic_order": "antiferromagnetic"}, "notes_on_the_results": {"notes": ["No hyperfine field is given, since in our tests at Eu and Gd its contact part was 3 to 8 times the whole measured field."]}, "run_times": {"this_property": ["r²SCAN+rVV10 single point with electric field gradients (32 atoms, 144 k-points, spin-polarised): 4.7 min on 16 vCPUs (Intel Xeon)."]}}